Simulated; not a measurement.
{"formula": "CuTaS3", "space_group": "Pnma", "property": "Seebeck coefficient against doping and temperature", "of": {"carriers": "holes"}, "method": {"name": "Boltzmann equation at a constant relaxation time, on HSE06's bands with spin–orbit coupling, as our own script fitted them to its levels and r²SCAN's", "program": "The DFT code and BoltzTraP2 26.3.1", "known_error": "In our tests on 16 doped crystals with gaps under 1 eV in r²SCAN, it missed 66 measured coefficients by 20 μV/K in the median, and nine in ten by under 70."}, "notes": ["BoltzTraP2 interpolated the bands from 220 k-points that symmetry leaves distinct, and misses further points near the edges by about 1 meV.", "Each mass is that of one parabolic band with as many holes and the same conductivity or Seebeck coefficient. Those are of the holes alone, and count the undoped crystal's own among them.", "The values without an axis are for grains of all orientations side by side.", "While one sign of carrier conducts, the coefficient depends on how the relaxation time changes with energy, and not on its length. The second set of values has scattering in proportion to the density of states, which in doped crystals missed measurements by more, nearly always falling short, and sometimes had the wrong sign.", "Doping only moves the Fermi level in the static crystal's bands, which is crude at 10²¹ per cm³. Phonon drag and polarons are left out, and whether the crystal can be so doped or so heated isn't calculated.", "The remaining notes are on the crystal's structure and ground state.", "r²SCAN puts Cu's and Ag's filled d levels too high, so such a compound's gap is typically 0.6 to 1.1 eV too narrow, and can close."], "caution": "Some of these results are doubtful; see the notes after them.", "structure": {"cell": {"a": 9.555, "b": 3.509, "c": 11.871}, "sites": [["Cu", "4c", 0.2289, 0.25, 0.2138], ["Ta", "4c", 0.3937, 0.25, 0.8679], ["S", "4c", 0.2765, 0.25, 0.4011], ["S", "4c", 0.4196, 0.25, 0.0985], ["S", "4c", 0.4164, 0.25, 0.6765]], "relaxed_in": "r²SCAN", "starting_structure": "a measured one from the Crystallography Open Database"}, "values": {"net_doping_per_cm3": [1e+18, 1e+19, 1e+20, 1e+21], "seebeck_coefficient_microvolt_per_K": {"300 K": [560, 363, 177, 76], "600 K": [673, 475, 283, 130], "900 K": [612, 541, 348, 172]}, "seebeck_coefficient_with_scattering_by_density_of_states_microvolt_per_K": {"300 K": [500, 304, 122, 25], "600 K": [598, 400, 208, 64], "900 K": [537, 462, 269, 104]}, "seebeck_coefficient_by_axis_microvolt_per_K": {"a": {"300 K": [551, 354, 165, 48], "600 K": [641, 443, 249, 89], "900 K": [667, 497, 302, 122]}, "b": {"300 K": [578, 381, 202, 106], "600 K": [721, 523, 332, 164], "900 K": [543, 584, 391, 203]}, "c": {"300 K": [574, 378, 195, 68], "600 K": [689, 491, 298, 142], "900 K": [712, 564, 369, 195]}}, "conductivity_over_relaxation_time_1e18_per_ohm_m_s": {"300 K": [0.03, 0.3, 2.7, 19], "600 K": [0.023, 0.23, 2.2, 18], "900 K": [0.022, 0.19, 1.9, 16]}, "conductivity_over_relaxation_time_by_axis_1e18_per_ohm_m_s": {"a": {"300 K": [0.061, 0.6, 5.3, 27], "600 K": [0.039, 0.39, 3.6, 23], "900 K": [0.03, 0.27, 2.6, 19]}, "b": {"300 K": [0.024, 0.24, 2.3, 25], "600 K": [0.024, 0.24, 2.4, 26], "900 K": [0.032, 0.25, 2.5, 26]}, "c": {"300 K": [0.0062, 0.062, 0.59, 4.7], "600 K": [0.0053, 0.053, 0.52, 4.5], "900 K": [0.0054, 0.048, 0.48, 4.5]}}, "undoped_seebeck_coefficient_microvolt_per_K": {"600 K": 104, "900 K": 27}, "undoped_seebeck_coefficient_with_scattering_by_density_of_states_microvolt_per_K": {"600 K": 236, "900 K": -17}, "undoped_seebeck_coefficient_by_axis_microvolt_per_K": {"a": {"600 K": 801, "900 K": 572}, "b": {"600 K": -387, "900 K": -248}, "c": {"600 K": 555, "900 K": 456}}, "undoped_conductivity_over_relaxation_time_1e18_per_ohm_m_s": {"600 K": 0.00017, "900 K": 0.012}, "undoped_conductivity_over_relaxation_time_by_axis_1e18_per_ohm_m_s": {"a": {"600 K": 0.00018, "900 K": 0.0099}, "b": {"600 K": 0.00029, "900 K": 0.023}, "c": {"600 K": 2.9e-05, "900 K": 0.002}}, "undoped_carriers_of_each_sign_per_cm3": {"600 K": 4000000000000000.0, "900 K": 3.1e+17}, "fermi_level_below_the_valence_band_top_eV": {"300 K": [-0.11, -0.05, 0.02, 0.15], "600 K": [-0.28, -0.16, -0.03, 0.13], "900 K": [-0.47, -0.3, -0.12, 0.1]}, "conductivity_mass_in_electron_masses": {"300 K": [0.93, 0.94, 1.0, 1.5], "600 K": [1.2, 1.2, 1.3, 1.6], "900 K": [1.5, 1.5, 1.5, 1.7]}, "seebeck_mass_in_electron_masses": {"300 K": [1.7, 1.7, 1.7, 2.6], "600 K": [2.0, 2.0, 2.1, 2.5], "900 K": [2.3, 2.3, 2.3, 2.5]}, "highest_power_factor_over_relaxation_time_1e10_W_per_m_K2_s": {"300 K": 11, "600 K": 30, "900 K": 48}, "doping_at_that_power_factor_per_cm3": {"300 K": 1e+21, "600 K": 1e+21, "900 K": 1e+21}, "seebeck_coefficient_at_that_power_factor_microvolt_per_K": {"300 K": 76, "600 K": 130, "900 K": 172}, "with_a_coefficient_of_at_least_100_microvolt_per_K": {"highest_power_factor_over_relaxation_time_1e10_W_per_m_K2_s": {"300 K": 8.7}, "doping_at_that_power_factor_per_cm3": {"300 K": 1e+20}, "seebeck_coefficient_at_that_power_factor_microvolt_per_K": {"300 K": 153}}, "gap_of_these_bands_eV": 1.15}, "ground_state": {"method": "r²SCAN", "program": "dft", "energy_above_hull_meV_per_atom": 0, "magnetic_order": "none"}, "notes_on_the_results": {"notes": ["The bands are r²SCAN's, corrected by a fit to HSE06's own levels at 50 k-points. Near the edges the fit misses a point that is left out of it by about 16 meV, on average.", "The bands have a gap of 1.15 eV, against a gap of 0.61 eV in r²SCAN with spin–orbit coupling.", "Within 0.3 eV of their top, the valence bands have maxima at a point near k = (0, 0.07, 0) (2 valleys), at a point near k = (0, 0.06, 0.5) (2 valleys, 0.06 eV lower), at Γ (one valley, 0.12 eV lower), at Γ (one valley, 0.14 eV lower) and further off at other points. Here k is in the reciprocal axes of the conventional cell. Near the valence band's top the fit misses one of HSE06's own levels by 50 meV, so a valley there may be only the fit's, and the holes' masses and coefficients may be well off. Valleys with a barrier of under 15 meV between them count as one.", "The undoped crystal's own electrons and holes change the coefficient by 10 μV/K or more up to 10¹⁸ per cm³ at 900 K, and the second set's often at heavier doping and lower temperature too. Those values hang on the gap, and on giving electrons and holes the same relaxation time.", "The undoped values hang on the gap, and the coefficient above all on the assumption that electrons and holes have the same relaxation time. At 900 K the two sets disagree even in its sign, so the bands alone don't settle it. At 600 K they hold only for a perfect crystal, since a real one's defects can outnumber so few carriers. At 600 K the coefficient can be tens of μV/K off, since the sums count no state over 18 kT from the Fermi level. At 300 K the gap is too wide for the sums to give them.", "The highest power factor is sought among the dopings of 10¹⁷ to 10²¹ per cm³ that give the coefficient the carriers' own sign, and leave the Fermi level within 0.5 eV of the gap. At 300, 600 and 900 K it is still rising at one of those limits. At 300 K its coefficient is under 100 μV/K in size, so the carriers' own conduction of heat would leave a poor thermoelectric."]}, "run_times": {"this_property": ["r²SCAN+SOC single point with band energies, 7 runs (20 atoms, 60 k-points): from 27 s (bands at 8 k-points) to 58 s (bands at 67 k-points) on 16 vCPUs (AMD EPYC), summing to 4.7 min.", "Gaussian-process model of a hybrid's correction to the bands, 4 runs: 2 s each on 4 vCPUs (AMD EPYC), summing to 8 s.", "HSE06+SOC single point with band energies, 6 runs (20 atoms, 12 k-points, light settings): from 78 s to 1.8 min (both of those: bands at 6 k-points) on 32 vCPUs (AMD EPYC), summing to 9.4 min.", "BoltzTraP2, band interpolation and Boltzmann transport (20 atoms, 18 bands, 220 irreducible k-points): 4 s on 4 vCPUs (AMD EPYC).", "BoltzTraP2, band interpolation and search for valleys (20 atoms, 18 bands, 220 irreducible k-points): 2 s on 4 vCPUs (AMD EPYC).", "Together these used 6.3 vCPU-hours."]}}